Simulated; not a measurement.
{"formula": "Ca2FeMoO6", "space_group": "C2/m", "property": "altermagnetism and spin splitting", "method": {"name": "r²SCAN+U (U = 2.5 eV on Fe and 2.7 eV on Mo)", "program": "dft", "known_error": "Its classing of a given order agreed with a second analysis for all 137 antiferromagnets in our tests, so it is as sure as the calculated order and structure."}, "notes": ["The remaining notes are on the crystal's structure and ground state.", "In our tests on oxides, the gap in r²SCAN with a U missed measured ones by 0.5 eV on average, and was about as often too wide as too narrow.", "r²SCAN+U can choose the wrong magnetic order, or give one to a crystal that really has none."], "caution": "The crystal's structure or ground state is in some doubt; see the notes after the results.", "structure": {"cell": {"a": 9.428, "b": 5.53, "c": 5.549, "beta": 125.66}, "sites": [["Ca", "4i", 0.2503, 0, 0.7317], ["Fe", "2a", 0, 0, 0], ["Mo", "2d", 0, 0.5, 0.5], ["O", "4i", 0.2596, 0, 0.1582], ["O", "8j", 0.056, 0.2589, 0.3207]], "relaxed_in": "r²SCAN+U (U = 2.5 eV on Fe and 2.7 eV on Mo)", "starting_structure": "a calculated one from the Alexandria database"}, "values": {"is_altermagnet": false, "largest_spin_moment_within_a_sphere_μB": 3.49}, "measured": ["Measured on Ca2FeMoO6 (P21/c): ordered moment 4 μB (for Fe, neutron diffraction)."], "ground_state": {"method": "r²SCAN+U", "program": "dft", "energy_above_hull_meV_per_atom": 42, "magnetic_order": "antiferromagnetic"}, "notes_on_the_results": {"notes": ["In the calculated order, spins are parallel out to 5.46 Å, and opposed in all of the Fe–Fe pairs at 5.49 Å and in none at 5.53 Å. The real crystal's pattern can be another.", "It isn't an altermagnet, since a translation takes one spin's atoms to the other's, which makes the two spins' bands the same at every k-point. None of the orders that were searched is one.", "The remaining notes are on the crystal's structure and ground state.", "Another structure of this formula, a measured one (COD 4002219) in space group P2_1/c, lies 37 meV per atom below the crystal."]}}